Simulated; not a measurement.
{"formula": "ScOsGe", "space_group": "P-62m", "property": "surface energy and work function", "of": {"face": "(1 1 -2 0)", "terminations": ["2 Sc, with Os at 0.38 Å beneath it as cut", "Sc, with 3 Ge at 0.69 Å beneath it as cut"]}, "method": {"name": "r²SCAN on a slab", "program": "dft", "known_error": "In our r²SCAN tests, work functions were 0.2 eV too low on average and up to 0.7 (37 faces of 16 crystals), and five elements' mean surface energies within 21% of measurement; compounds' are untested."}, "notes": ["The surface stress is rough: in our test on one face of a metal, it went from 0.8 to 1.9 N/m with the mesh and the thickness.", "The slab's two sides differ, so its energy and stress are their means, and any pair of numbers is in the order of the terminations.", "The slab is bare and stoichiometric. A learned potential (PET-OMat) chose its cut and starting positions, from which r²SCAN relaxed it, with its middle held. A reconstruction may have been missed, and no other thickness was tried.", "The values leave out spin–orbit coupling."], "values": {"mean_surface_energy_J_per_m2": 2.38, "work_function_eV": [3.71, 4.27], "mean_tensile_surface_stress_averaged_over_directions_N_per_m": 2.8, "outer_atoms_move_out_from_slab_middle_A": [{"Sc": -0.09}, {"Sc": -0.21}]}, "structure": {"cell": {"a": 6.966, "c": 3.44}, "sites": [["Sc", "3f", 0.4011, 0, 0], ["Os", "3g", 0.7449, 0, 0.5], ["Ge", "1a", 0, 0, 0], ["Ge", "2d", "1/3", "2/3", 0.5]], "relaxed_in": "r²SCAN", "starting_structure": "a calculated one from the Materials Project", "slab": {"atoms": 27, "thickness_A": 10.4, "surface_cell": {"a": 3.44, "b": 12.07, "gamma": 90.0}}}, "ground_state": {"method": "r²SCAN", "program": "dft", "energy_above_hull_meV_per_atom": 0, "magnetic_order": "none"}, "notes_on_the_results": {"notes": ["The cut breaks 19.3 Sc–Os (2.99 Å), 16.9 Sc–Ge (2.73 to 2.79 Å), 9.6 Os–Ge (2.47 to 2.64 Å) and 4.8 Os–Os (3.08 Å) bonds per nm², for the two new faces together.", "Another cut of this face gives 2.33 J/m², as the mean of its two sides."]}, "run_times": {"this_property": ["The learned potential PET-OMat, first guess at the structure, which DFT may not use (9 atoms): 9 s on 4 vCPUs (Intel Xeon).", "The learned potential PET-OMat, screening and relaxations of candidate slabs, 3 runs (at most 112 atoms): from 62 s (1 face) to 4.6 min (9 faces) on 16 vCPUs (AMD EPYC), summing to 7.1 min.", "r²SCAN relaxation in a fixed cell, 4 runs (cell with vacuum): from 42 s (27 atoms, 33 k-points, 6 steps) to 76 s (45 atoms, 25 k-points, 6 steps) on 16 vCPUs (AMD EPYC), summing to 3.4 min.", "r²SCAN single point, 4 runs (cell with vacuum): from 54 s (27 atoms, 128 k-points) to 69 s (45 atoms, 49 k-points) on 16 vCPUs (AMD EPYC), summing to 3.9 min.", "r²SCAN single point, 3 runs (9 atoms): from 99 s (1,323 k-points) to 1.7 min (1,520 k-points) on 4 vCPUs (AMD EPYC), summing to 5.0 min.", "Together these used 4.2 vCPU-hours.", "These runs were for 4 cuts of its faces together."]}}